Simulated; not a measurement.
{"formula": "PuIn3", "space_group": "Pm-3m", "property": "surface energy and work function", "of": {"face": "(1 1 0)", "termination": "half a plane of PuIn, with 2 In at 1.64 Å beneath it as cut"}, "method": {"name": "r²SCAN on a slab", "program": "dft", "known_error": "In our r²SCAN tests on four faces of Fe and Ni, work functions were 0.25 to 1.0 eV too low, and Fe's mean surface energy matched measurement; other magnets' are untested."}, "notes": ["The slab was started in the crystal's magnetic order, and no other was tried at the face.", "Its f electrons can settle in other orbitals than the crystal's, which isn't checked directly. In our tests that moved a metal's surface energy by about 0.1 J/m², and made an oxide's far too high.", "The surface stress is rough: in our test on one face of a metal, it went from 0.8 to 1.9 N/m with the mesh and the thickness.", "The moments are sizes, for each element's outermost atoms, however deep those lie. Each is within a sphere whose radius is about 0.4 of its atom's shortest bond, so a change in that bond at the face changes the value by that alone.", "The cut leaves half of one plane on each side, and a face that ends in a whole plane can have very different values.", "The cut breaks 19.6 In–In (3.28 to 3.29 Å) and 19.6 Pu–In (3.28 to 3.29 Å) bonds per nm², for the two new faces together.", "The slab is bare and stoichiometric. A learned potential (PET-OMat) chose its cut and starting positions, from which r²SCAN relaxed it. A reconstruction may have been missed, and no other thickness was tried.", "The values leave out spin–orbit coupling.", "The remaining notes are on the crystal's structure and ground state.", "A partly filled 5f shell has several states in r²SCAN, and a calculation can end in one that is up to 0.1 eV per atom above the lowest, with another gap and another ranking of the magnetic orders. In our tests, r²SCAN's volumes for metals with moments on plutonium ran from 6% too small to 10% too large.", "The ground state's moments on plutonium are the spins alone, without the orbital moments that spin–orbit coupling brings. The real moments on plutonium, and their order, may be quite different, and in many such metals they vanish.", "DFT can miss strong correlation in the 5f bands of plutonium, so the real states at the Fermi level may be quite different.", "r²SCAN can give a metal moments that are too large, or that the real one lacks, and can choose the wrong order."], "caution": "The crystal's structure or ground state is in some doubt; see the notes after the results.", "structure": {"cell": {"a": 4.65}, "sites": [["Pu", "1a", 0, 0, 0], ["In", "3c", 0, 0.5, 0.5]], "relaxed_in": "r²SCAN", "starting_structure": "a measured one from the Crystallography Open Database", "slab": {"atoms": 32, "thickness_A": 13.1, "surface_cell": {"a": 6.57, "b": 9.32, "gamma": 90.0}}}, "values": {"surface_energy_J_per_m2": 1.07, "work_function_eV": 3.39, "tensile_surface_stress_averaged_over_directions_N_per_m": 0.7, "outer_atoms_move_out_from_slab_middle_A": {"Pu": -0.02, "In": -0.02}, "moment_within_spheres_of_topmost_atoms_μB": {"Pu": 5.49}, "their_moment_within_spheres_in_the_crystal_μB": {"Pu": 5.3}}, "ground_state": {"method": "r²SCAN", "program": "dft", "energy_above_hull_meV_per_atom": 0, "magnetic_order": "antiferromagnetic"}, "notes_on_the_results": {"notes": ["Another cut of this face gives 1.0 J/m², as the mean of its two sides.", "Another cut of this face gives 1.03 J/m².", "The remaining notes are on the crystal's structure and ground state.", "Learned potentials relaxed some other structures of this formula and put them higher, and DFT didn't calculate them, so one may still be lower.", "In its magnetic order, a distortion strains the crystal by up to 0.3%, which is averaged out in the structure that is given."]}, "run_times": {"this_property": ["The learned potential PET-OMat, first guess at the structure, which DFT may not use (8 atoms): 7 s on 4 vCPUs (Intel Xeon).", "The learned potential PET-OMat, screening and relaxations of candidate slabs, 3 runs (at most 96 atoms): from 31 s (1 face) to 85 s (9 faces) on 16 vCPUs (AMD EPYC), summing to 2.7 min.", "r²SCAN relaxation in a fixed cell, with its SCF unconverged, 3 runs (spin-polarised, cell with vacuum): from 6.4 min (24 atoms, 36 k-points) to 8.2 min (32 atoms, 24 k-points) on 16 vCPUs (AMD EPYC), summing to 21 min.", "r²SCAN relaxation in a fixed cell (32 atoms, 24 k-points, spin-polarised, cell with vacuum, 6 steps): 54 min on 32 vCPUs (AMD EPYC).", "r²SCAN relaxation in a fixed cell, 4 runs (spin-polarised, cell with vacuum): from 16 min to 40 min (both of those: 32 atoms, 24 k-points, 4 steps) on 16 vCPUs (AMD EPYC), summing to 2.0 h.", "r²SCAN single point, 4 runs (spin-polarised): from 21 s (16 atoms, 540 k-points) to 8.3 min (32 atoms, 54 k-points, cell with vacuum) on one H100 GPU, summing to 13 min.", "r²SCAN single point, 2 runs (8 atoms, spin-polarised): 1.9 min (1,134 k-points) and 6.1 min (1,125 k-points) on 4 vCPUs (Intel Xeon 6975P-C).", "r²SCAN single point, 2 runs (spin-polarised, cell with vacuum): 18 min (16 atoms, 108 k-points) and 51 min (32 atoms, 54 k-points) on 32 vCPUs.", "r²SCAN single point (8 atoms, 1,080 k-points, spin-polarised): 37 s on 16 vCPUs (AMD EPYC).", "r²SCAN single point, with its SCF unconverged, 3 runs (spin-polarised, cell with vacuum): from 9.9 min (16 atoms, 108 k-points) to 47 min (32 atoms, 54 k-points) on 16 vCPUs (AMD EPYC), summing to 78 min.", "Together these used 126 vCPU-hours and 13 min of an H100.", "These runs were for 5 cuts of its faces together."]}}